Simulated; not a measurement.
{"title": "Diffusion of Rh through ZrC, by C vacancies", "series": ["Guests in ZrC, on the C site", "Rh in conducting carbides, on a non-metal's site"], "method": "Plane-wave PAW DFT in our DFT code, in a neutral periodic cell of the ideal crystal, of fixed size, at 0 K, with no zero-point energy or spin–orbit coupling. The learned potential PET-OMat-S 1.0 proposed starting structures, and gives none of the values. r²SCAN relaxed them with quicker settings: a 2×2×2 k-mesh, a smearing of 0.2 eV, coarser grids, larger cores for a host's late metals, and plane waves that fade out around 390 eV. r²SCAN's energies are single points at those structures, on a 5×5×5 mesh (interpolated from a coarser one) with that cutoff at 450 eV and a search for lower electronic and magnetic states, and are extrapolated from a smearing of 0.1 eV to none. PBEsol, RPBE and optB86b-vdW gave single points on the coarse mesh, with spin only where r²SCAN has moments and with those structures stretched to each one's own lattice, and take r²SCAN's correction for the mesh.", "search": "The potential found 8 forms and tried 45 paths between them. r²SCAN then made 9 relaxations, screened the saddles that could matter by single points, and made 2 climbing-image elastic bands, from bent starts. No saddle's vibrations were calculated. The search allows one vacancy, within 6.0 Å of the guest, and at most one host atom on a wrong site, so it leaves out clusters of vacancies. This is diffusion through the perfect lattice, while in a real film grain boundaries are often much faster.", "definitions": "The migration barrier is the highest saddle of the lowest path found on which the guest can travel without end, over the defect's lowest form. The pair has to travel as a whole, so the vacancy must also get round the guest, or leave it and come back. A binding energy is positive where the two attract. The activation energies are the highest saddle over the lone guest on its site, with and without the cost of making the vacancy, and hold at low temperature while few guests are paired. But where a vacancy costs less than the binding energy, most guests on these sites are paired in equilibrium, so the one with equilibrium vacancies counts from the pair, and equals the migration barrier. Clusters aren't allowed for. A guest that prefers another sort of site has to pay that difference too. A removed host atom goes to a reservoir at either of two limits. Each is where the host meets that pure element (hexagonal close-packed Zr; diamond) or, if that comes first, where the other element's vacancies cost nothing. Each method has its own limits, which are named as in r²SCAN. These are outer bounds, which ignore antisites, the host's other compounds and any that the guest would form. A relaxation volume is by how much the defect would swell a free crystal, and directions are on the conventional cell's three axes.", "known_errors": "Against measurements, the main method's activation energies with equilibrium vacancies, taken at a pure element's chemical potential or midway between the two and not at these records' narrower limits, were 51% off on average (2.25 eV, and at worst 101% too high, for Mo in MoSi₂) for 10 cases in TiC, ZrC, NbC, NiAl, MoSi₂, TiSi₂, CoSi₂ and TiN, and 9 were too high. That misses our mark for the values. The other functionals erred alike. The cell's size and the search's limits explain a part. The rest, which wasn't tested, is probably that real samples are off stoichiometry, and diffuse by clusters of defects or along boundaries. So diffusion in a real film may be many decades faster. The barrier wasn't checked apart from the other terms. In tests, a final mesh 1.6 times as dense moved 9 barriers by 0.01 eV on average (0.4% of their size, and 0.03 eV at most), and 21 vacancies' formation energies by 0.03 eV on average (1.4% of their size, and 0.13 eV at most). Cells of twice the size moved 14 barriers by 0.09 eV on average (3.0% of their size, and 0.39 eV at most), and 12 vacancies' formation energies by 0.07 eV on average (2.3% of their size, and 0.29 eV at most). VASP in our DFT code's place moved 7 barriers by 0.01 eV on average (0.3% of their size, and 0.02 eV at most), and 4 vacancies' formation energies by 0.01 eV on average (0.3% of their size, and 0.02 eV at most). The search can miss a lower path or form. Of 53 routes that a test searched again, twice as hard and with other potentials, 4 ended with a saddle or a resting form over 0.1 eV lower, and 2 with one that much higher, by up to 23% of the barrier. Binding energies are less sure in proportion. The denser mesh moved 7 of them by 0.03 eV on average (9% of their size, and 0.06 eV at most), and the larger cells moved 10 by 0.04 eV (10%, and 0.14 eV at most).", "host": {"name": "ZrC", "structure": "rock salt", "space_group": "Fm-3m (225)", "r²SCAN lattice constants, Å": [4.712, 4.712, 4.712], "r²SCAN bulk modulus, GPa": 230, "supercell": "128 sites, at least 13.33 Å from their images", "formation energy, eV per atom": {"r²SCAN": -1.06, "PBEsol": -0.93, "RPBE": -0.92, "optB86b-vdW": -0.99}, "r²SCAN mean Bader charges, e": {"Zr": 2.0, "C": -2.0}, "r²SCAN chemical potentials, in eV from the pure elements'": {"Zr-rich (where C vacancies cost nothing)": {"Zr": -0.98, "C": -1.14}, "C-rich": {"Zr": -2.13, "C": 0.0}}}, "values": {"migration barrier, eV": {"r²SCAN": 2.76, "PBEsol": 2.55, "RPBE": 2.43, "optB86b-vdW": 2.7}, "vacancy's formation energy, eV": {"against pure C": {"r²SCAN": 1.14, "PBEsol": 0.97, "RPBE": 0.88, "optB86b-vdW": 1.19}, "Zr-rich (where C vacancies cost nothing)": {"r²SCAN": 0.0, "PBEsol": 0.0, "RPBE": 0.0, "optB86b-vdW": 0.0}, "C-rich": {"r²SCAN": 1.14, "PBEsol": 0.97, "RPBE": 0.88, "optB86b-vdW": 1.19}}, "activation energy with equilibrium vacancies, eV": {"Zr-rich (where C vacancies cost nothing)": {"r²SCAN": 2.76, "PBEsol": 2.55, "RPBE": 2.43, "optB86b-vdW": 2.7}, "C-rich": {"r²SCAN": 3.62, "PBEsol": 3.19, "RPBE": 3.0, "optB86b-vdW": 3.58}}, "binding energy of the lowest pair, eV": {"r²SCAN": 0.29, "PBEsol": 0.33, "RPBE": 0.3, "optB86b-vdW": 0.31}, "activation energy at a fixed concentration of vacancies, eV": {"r²SCAN": 2.48, "PBEsol": 2.22, "RPBE": 2.13, "optB86b-vdW": 2.39}, "r²SCAN binding energy of a pair 5.77 Å apart, partly with the quicker settings, eV": 0.11, "the path's highest hop that moves the guest": {"in which": "the guest moves 2.95 Å", "its top over the lowest pair, eV": {"r²SCAN": 0.9, "PBEsol": 0.9, "RPBE": 0.83, "optB86b-vdW": 1.0}}, "directions": "That barrier is for travel in all three dimensions.", "agreement": "r²SCAN, PBEsol, RPBE and optB86b-vdW put the migration barrier from 2.43 to 2.76 eV, a spread of 12% of r²SCAN's value."}, "rates": {"about": "Each is log₁₀ of a rate in s⁻¹, as ν exp(−E/kT) with that functional's energy. ν is 15 THz, the frequency in a sine-shaped well of the limiting hop's r²SCAN height, length and mass. That leaves out the entropy and the number of equivalent hops, which can add two or more decades, and an error of 0.1 eV is 0.75 decades at 400 °C.", "one pair's passages over the highest saddle": {"100 °C": {"r²SCAN": -24.1, "PBEsol": -21.2, "RPBE": -19.6, "optB86b-vdW": -23.3}, "400 °C": {"r²SCAN": -7.5, "PBEsol": -5.9, "RPBE": -5.0, "optB86b-vdW": -7.1}, "800 °C": {"r²SCAN": 0.2, "PBEsol": 1.2, "RPBE": 1.8, "optB86b-vdW": 0.5}}}, "the lowest form, in r²SCAN": {"form": "The guest is on a site of C, 0.19 Å from its centre. Empty site: C (3.1 Å from the guest).", "guest's nearest atoms' distances, Å": {"Zr": [2.44, 2.44, 2.53, 2.54, 2.61, 2.61]}, "guest's moment, μB": 0.0, "relaxation volume, Å³": 15.1, "atoms around the guest (x y z from it, Å)": "Zr -0.02 2.43 -0.27; Zr -0.02 -0.27 2.43; Zr 2.52 -0.15 -0.15; Zr -2.53 -0.14 -0.14; Zr -0.01 -0.13 -2.61; Zr -0.01 -2.61 -0.13; C 2.35 -0.13 2.24; C 2.35 2.24 -0.13; C -2.37 2.24 -0.13; C -2.37 -0.13 2.25; C -0.01 2.26 -2.50; C -0.01 -2.50 2.26; C 2.36 -2.50 -0.13; C 2.36 -0.13 -2.50; C -2.38 -0.13 -2.50; C -2.38 -2.50 -0.13"}, "the highest saddle, in r²SCAN": {"on a hop in which": "an atom of C moves 2.19 Å", "that atom's nearest atoms' distances, Å": {"Rh": [2.06], "Zr": [2.17, 2.2, 2.2, 2.64], "C": [2.29]}, "guest's nearest atoms' distances, Å": {"C": [2.06], "Zr": [2.51, 2.51, 2.55, 2.56, 2.59, 2.61]}, "guest's Bader charge, e": -1.08, "guest's Bader volume, Å³": 18.6, "guest's moment, μB": 0.0, "relaxation volume, Å³": 20.9, "atoms around the guest (x y z from it, Å)": "C 1.33 1.29 0.89; Zr -0.06 -0.10 -2.51; Zr -0.25 2.50 -0.04; Zr -0.07 -0.21 2.54; Zr 2.55 -0.31 0.01; Zr -2.59 -0.07 0.07; Zr -0.04 -2.61 0.07; C -0.07 2.29 -2.30; C 2.31 -0.10 -2.31; C 2.30 -0.12 2.42; C -2.42 -0.09 -2.31; C -2.47 2.29 0.06; C -0.05 -2.47 -2.33; C -2.42 -0.08 2.41; C 2.33 -2.52 0.05; C -0.06 -2.45 2.42; C -2.43 -2.47 0.06"}, "path": {"about": "Energies here are r²SCAN's with the quicker settings, over form A, which is the lowest with the final ones. These hops can be repeated without end, and each round advances the guest by 1.67 Å along [1 1 0] on average.", "forms": {"A": {"energy, eV": 0.0, "form": "The guest is on a site of C, 0.19 Å from its centre. Empty site: C (3.1 Å from the guest)."}, "B": {"energy, eV": 1.81, "form": "The guest is on a site of C, 0.07 Å from its centre. Empty or shared sites: C (3.3 Å from the guest), C (3.3 Å from the guest). An atom of C (2.1 Å from the guest) lies off the sites, 1.47 Å from an atom of C."}}, "hops": [{"from": "A", "to": "B", "in which": "an atom of C moves 2.19 Å", "top, eV": 2.74}, {"from": "B", "to": "A", "in which": "an atom of C moves 2.19 Å", "top, eV": 2.74}, {"from": "A", "to": "A", "in which": "the guest moves 2.95 Å", "top, eV": 0.87}]}, "run_times": ["r²SCAN relaxation of the perfect supercell, in our DFT code (128 atoms): 56 s on 16 vCPUs (AMD EPYC).", "r²SCAN single points at the full cutoff, on the fine mesh with a search for lower electronic states, and on the coarse mesh, in our DFT code, 2 runs (127 to 128 atoms): 455 to 476 s each on 16 vCPUs (AMD EPYC).", "single points in PBEsol, RPBE, optB86b-vdW, in our DFT code, 2 runs (127 to 128 atoms): 121 to 140 s each on 8 vCPUs (AMD EPYC).", "relaxations of a reference crystal or molecule in each functional, in our DFT code, 8 runs (1 to 8 atoms): 5 to 15 s each on 8 vCPUs (AMD EPYC).", "a search for forms and paths with the learned potential PET-OMat-S 1.0, which only proposes structures (127 atoms): 581 s on 8 vCPUs (Intel Xeon).", "a stretch of the search for the lowest path, which is many r²SCAN relaxations and elastic bands, in our DFT code (127 atoms): 76 s on one H100.", "r²SCAN single points at the full cutoff, on the fine mesh with a search for lower electronic states, and on the coarse mesh, in our DFT code, 4 runs (127 to 128 atoms): 33 to 38 s each on one H100.", "single points in PBEsol, RPBE, optB86b-vdW, in our DFT code, 2 runs (127 to 128 atoms): 10 to 19 s each on one H100.", "a search for single sites' forms with the learned potential PET-OMat-S 1.0, which only proposes structures, 2 runs (127 to 128 atoms): 67 to 507 s each on 4 vCPUs (AMD EPYC, Intel Xeon).", "r²SCAN relaxations of one site, in our DFT code, 2 runs (127 to 128 atoms): 49 to 264 s each on 8 vCPUs (AMD EPYC, AMD EPYC 9755)."]}